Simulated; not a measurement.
{"formula": "CsB3O5", "space_group": "P2_12_12_1", "property": "the gap's shift by zero-point motion and by warming, and its slope", "method": {"name": "the gap with temperature, starting from the crystal as relaxed in r²SCAN", "program": "VASP 6.6.1; our DFT code; the learned potential PET-OMAD; the learned potential PET-MAD; the learned potential PET-OMat", "settings": {"functional": "r2SCAN"}, "run_in": "r²SCAN", "in_general": "Second-order perturbation theory (Allen, Heine and Cardona, non-adiabatic) shifts the ground state's band edges by PBEsol's or r²SCAN's harmonic phonons, corrected for long polar waves. Thermal expansion comes from a learned potential, which relaxes the crystal itself, and its effect from the ground state's method. Anharmonicity, spin–orbit coupling and excitons are omitted. PBE's zero-point shifts mostly lie within 25% of measured ones (Miglio and others, 2020), and slopes are usually too gentle. A run that names no functional takes r²SCAN where the tool allows that for the crystal, and otherwise PBEsol. In our tests on 15 crystals, r²SCAN's zero-point shifts were 40% over measured ones at the median. PBEsol's shifts are ABINIT's or Quantum ESPRESSO 7.5's, with our own pseudopotentials. r²SCAN's are VASP's, from displaced supercells. Our scripts join the sums and work out α, the expansion, supercells' force constants and, outside ABINIT, the longest waves.", "caveats": ["Its expansion is a learned potential's. Such potentials' expansions are typically 10 to 20% off measurement, and they often err on which axis expands more."]}, "structure": {"cell": {"a": 6.047, "b": 8.48, "c": 9.599}, "sites": [["Cs", "4a", 0.0072, 0.2359, 0.1326], ["B", "4a", 0.0306, 0.9255, 0.8038], ["B", "4a", 0.071, 0.1472, 0.6445], ["B", "4a", 0.2364, 0.6275, 0.033], ["O", "4a", 0.0447, 0.7697, 0.7745], ["O", "4a", 0.0891, 0.5619, 0.944], ["O", "4a", 0.1277, 0.4804, 0.6026], ["O", "4a", 0.1682, 0.03, 0.7387], ["O", "4a", 0.2502, 0.2159, 0.5608]], "relaxed_in": "r²SCAN", "starting_structure": "a measured one from the Crystallography Open Database"}, "values": {"zero-point_shift_of_the_gap_with_r²SCAN's_phonons_in_meV": null, "shift_of_the_gap_at_300_K_from_the_static_crystal's_with_r²SCAN's_phonons_in_meV": null, "change_of_the_gap_with_temperature_near_300_K_with_r²SCAN's_phonons_in_meV/K": null, "change_of_the_gap_with_temperature_near_300_K_at_a_fixed_lattice_with_r²SCAN's_phonons_in_meV/K": null, "zero-point_shift_of_the_gap_at_a_fixed_lattice_with_r²SCAN's_phonons_in_meV": null, "shift_of_the_gap_at_300_K_at_a_fixed_lattice_with_r²SCAN's_phonons_in_meV": null, "band_gap_at_300_K_with_r²SCAN's_phonons_in_eV": null, "Fröhlich_coupling_α_of_the_more_strongly_coupled_carrier_with_r²SCAN's_phonons": null}, "notes_on_the_results": {"notes": ["The gap with temperature, by the non-adiabatic theory of Allen, Heine and Cardona in VASP, with r²SCAN's electrons and harmonic phonons in the ground state's own cell: not settled. In r²SCAN a phonon branch is imaginary or nearly so between the wave vectors that were calculated. Either the crystal is close to a distortion or the interpolation fails, and harmonic averages can't be trusted. What was calculated follows, but may be far off, and counts as no value. Relaxed again in this calculation, the atoms move by up to 0.05 Å. Between the ground state's band edges this calculation has a gap of 6.16 eV.", "At a fixed lattice, zero-point motion moves the valence edge (at a point near k = (0, 0.23, 0)) by +600 meV and the conduction edge (at Γ) by −221, and so the gap by −821. At 300 K these are +846, −336 and −1182 meV.", "For comparison, the long-range field of polar phonons alone would bind a hole by 601 meV (α = 15, with ⟨√m⟩² = 8.4 electron masses), and an electron by 152 meV (α = 3.9, with ⟨√m⟩² = 0.54 electron masses). That is Fröhlich's αħω, with ε∞ = 2.4, ε₀ = 5.7 and a mean polar phonon of 39 meV. The Born charges and ε∞ are by perturbation theory in our DFT code, with r²SCAN.", "The phonons' mean energy is 77 meV. The atoms' root mean square displacements along one axis at 0 and 300 K are, in pm: B 5.6 and 13.0; O 6.2 and 14.8; Cs 5.1 and 17.4.", "The crystal distorts, or has imaginary modes at rest or under a slight strain, in the learned potential PET-OMAD, which relaxes the structure in place of DFT. The thermal expansion is by the quasi-harmonic approximation to first order, in the learned potential PET-MAD, on a structure that the potential relaxed and DFT didn't. Put on the ground state's own cell, it changes the volume by +0.61% at 0 K and +1.09% at 300 K, by which temperature it has changed a by +2.62%, b by +1.15% and c by −2.61%. In r²SCAN that moves the gap by −31 and −62 meV, with a slope of −0.111 meV/K near 300 K. Such potentials' expansions are typically 10 to 20% off measurement, and they often err on which axis expands more. A check by a second learned potential gave no usable result.", "At a fixed lattice, the gap changes by −1.539 meV/K near 300 K. With the expansion's −31 and −62 meV, its shifts at 0 and 300 K would be −852 and −1243 meV, with a slope of −1.650 meV/K, but those totals count as no value. None of these shifts is settled.", "The phonons were calculated in one supercell, of 72 atoms and with one wave vector for its electrons, and interpolated to a mesh of 12×10×8, with a correction for longer polar waves. Halving that mesh moves the shifts at 0 and 300 K by 39 and 1 meV, and the slope by 0.15 meV/K. A hole couples so strongly that it may well trap itself, which this theory leaves out. The sum's broadening, of 20 meV, makes the polar phonons' part of the slope a tenth or two too steep. The interpolation has the atoms' dipoles but not their quadrupoles, which overstates the piezoelectric coupling to sound, and can steepen the gap's fall by a few hundredths of a meV/K. Some phonons come out imaginary or next to zero from the interpolation, and the imaginary ones are left out.", "A second run, in a wider supercell, could outlast the 20 hours that a run is given here."]}, "run_times": {"this_calculation": ["Our DFT code, r²SCAN single point (36 atoms, 24 k-points): 19 s on 4 vCPUs (AMD EPYC).", "Our DFT code, r²SCAN single point, 4 runs (36 atoms, 72 k-points): 20 to 36 s each on 16 vCPUs (Intel Xeon), summing to 1.7 min.", "Our DFT code, r²SCAN DFPT permittivity and Born charges with their ground state (36 atoms, 24 k-points, further k-points of its own for the field's response): 25 s on 16 vCPUs (AMD EPYC).", "The learned potential PET-OMAD, relaxation and elastic constants (36 atoms): 49 s on 16 vCPUs (AMD EPYC).", "The learned potential PET-MAD, relaxation, and quasi-harmonic phonons in supercells (36-atom unit cell): 7.5 min on 16 vCPUs (AMD EPYC).", "Our DFT code, r²SCAN single point with band energies, 4 runs (36 atoms, 24 k-points): from 15 s (bands at 53 k-points) to 43 s (bands at 54 k-points) on 16 vCPUs, summing to 1.7 min.", "The learned potential PET-OMat, relaxation and elastic constants (36 atoms): 43 s on 16 vCPUs (AMD EPYC)."]}}